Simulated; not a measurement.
{"formula": "NaBaAlS3", "space_group": "Pnma", "property": "refractive index and optical absorption", "method": {"name": "r²SCAN by independent particles, moved to HSE06's gap, without excitons, local fields, phonons or spin–orbit coupling", "program": "dft", "known_error": "In our tests on 54 crystals with direct gaps over 1.2 eV, it missed the refractive index measured below the gap by 3% on average, while Abbe numbers were about a quarter too high, and absorption near the edge was often only half the measured."}, "notes": ["The onsets share the error of HSE06's gap. In our tests on 150 semiconductors to which it gave 1 to 4 eV, HSE06 missed the measured gap by 0.3 eV on average, and was up to about 1 eV too narrow in ionic ones.", "The remaining notes are on the crystal's structure and ground state.", "The gap in r²SCAN is typically 20 to 30% too narrow, by our tests."], "caution": "The crystal's structure or ground state is in some doubt; see the notes after the results.", "values": {"refractive_index_at_long_wavelengths": 2.04, "electronic_permittivity": 4.17, "refractive_index_at_589_nm": 2.11, "refractive_index_at_589_nm_by_polarisation": {"along a": 2.12, "along b": 2.1, "along c": 2.1}, "birefringence_at_long_wavelengths": 0.02, "birefringence_at_589_nm": 0.023, "abbe_number": 23, "onset_of_direct_absorption_at_1_per_μm_eV": 4.34, "onset_above_band_gap_eV": 0.69, "onset_of_direct_absorption_at_10_per_μm_eV": 5.04, "direct_absorption_at_589_nm_per_μm": 0, "efficiency_of_an_ideal_solar_cell_0.5_μm_thick_by_direct_absorption_percent": 0.1}, "structure": {"cell": {"a": 19.763, "b": 8.845, "c": 6.887}, "sites": [["Na", "4a", 0, 0, 0], ["Na", "4c", 0.102, 0.25, 0.3246], ["Ba", "8d", 0.169, 0.5104, 0.7361], ["Al", "4c", 0.3133, 0.25, 0.749], ["Al", "4c", 0.457, 0.25, 0.8924], ["S", "4c", 0.0572, 0.25, 0.7518], ["S", "4c", 0.2422, 0.25, 0.9973], ["S", "4c", 0.2488, 0.25, 0.4878], ["S", "4c", 0.4543, 0.25, 0.2169], ["S", "8d", 0.1108, 0.5575, 0.2697]], "relaxed_in": "r²SCAN", "starting_structure": "a measured one from the Crystallography Open Database"}, "ground_state": {"method": "r²SCAN", "program": "dft", "energy_above_hull_meV_per_atom": 0, "magnetic_order": "none"}, "notes_on_the_results": {"notes": ["Every transition is moved up by 0.55 eV, which makes the least direct gap 3.65 eV, as in HSE06. That is also its band gap.", "The transition across r²SCAN's least direct gap, at Γ, is weak: its Kane energy 2|p|²/m is 0.17 eV, as a mean over polarisations (0.00 along a, 0.00 along b and 0.52 along c). That is summed over the 2 transitions within about 0.03 eV of the lowest. The first transition at that point whose mean Kane energy is 1 eV or more lies 0.80 eV higher.", "Direct absorption that is under 1 per μm, but can still matter in a thick piece, begins at the least direct gap of 3.65 eV.", "Some polarisation reaches 1 per μm at 4.25 eV, and at 4.48 eV all of them do, a spread of 0.23 eV. By axis, it is first reached at 4.48 eV along a, 4.25 eV along b and 4.45 eV along c.", "Up to 11 eV, the mean ε₂, smoothed by 0.1 eV, has a peak of 7.6 at 7.4 eV.", "The remaining notes are on the crystal's structure and ground state.", "The crystal's relaxation moved far from the starting structure."]}, "run_times": {"this_property": ["HSE06 single point with band energies (48 atoms, 4 k-points, bands at 3 k-points): 41 s on 32 vCPUs (AMD EPYC).", "r²SCAN single point with independent-particle optics (48 atoms, 18 k-points, 418 bands, k·p interpolation between the k-points): 88 s on 16 vCPUs (AMD EPYC).", "r²SCAN single point with independent-particle optics (48 atoms, 18 k-points, 1 k-point for the optics, 135 empty bands): 37 s on 16 vCPUs (AMD EPYC).", "Together these used 55 vCPU-minutes."]}}